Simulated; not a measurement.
{"formula": "La2IrPd3Al4", "space_group": "P-4m2", "property": "relaxed structure and formation energy", "method": {"name": "r²SCAN", "program": "dft", "known_error": "On alloys and other crystals with few anions or none in our tests, it missed measured formation enthalpies by 0.05 eV per atom and volumes by 1.5% on average. Its competing phases and elements may have used one too. Put on one zero, their energies agreed within 0.13 meV per atom in nine of ten, but about one magnetic run in fifty ended in another state."}, "notes": ["A learned potential took the relaxation's first steps, and DFT finished it. No distortion of lower symmetry was looked for, except any that an order of spins or orbitals brings, so the crystal may be unstable against one.", "The values with spin–orbit coupling rest on a further run, with no atom moved. All the others leave it out.", "The hull is built from a list of measured and predicted phases of these elements, in the same method. Most of those were relaxed by a learned potential and then loosely by DFT, which in a few left the potential's cell as it was.", "In our tests the cohesive energies of 22 transition metals missed by 0.4 eV per atom on average, and a compound carries its elements' errors in proportion.", "The states at the Fermi level are averaged over about 0.1 eV.", "A label such as Pd1 counts that element's sites, in the structure's order.", "Our list of phases has no other structure of this formula, so none was compared."], "structure": {"cell": {"a": 4.354, "c": 10.252}, "sites": [["La", "2g", 0, 0.5, 0.2446], ["Ir", "1a", 0, 0, 0], ["Pd", "1b", 0.5, 0.5, 0], ["Pd", "2g", 0, 0.5, 0.6307], ["Al", "1c", 0.5, 0.5, 0.5], ["Al", "1d", 0, 0, 0.5], ["Al", "2g", 0, 0.5, 0.8796]], "relaxed_in": "r²SCAN", "before_relaxation": {"source": "a calculated one from the Alexandria database", "space_group": "P-4m2", "cell": {"a": 4.383, "c": 10.239}, "sites": [["La", "2g", 0, 0.5, 0.2449], ["Ir", "1a", 0, 0, 0], ["Pd", "1b", 0.5, 0.5, 0], ["Pd", "2g", 0, 0.5, 0.6301], ["Al", "1c", 0.5, 0.5, 0.5], ["Al", "1d", 0, 0, 0.5], ["Al", "2g", 0, 0.5, 0.8784]]}}, "values": {"formation_energy_eV_per_atom": -0.9, "energy_above_hull_meV_per_atom": 11, "cohesive_energy_eV_per_atom": 5.07, "band_gap_eV": 0.0, "states_at_fermi_level_per_eV_per_atom": 0.71, "unenhanced_sommerfeld_coefficient_mJ_per_K2_per_mol_of_atoms": 1.68, "density_g_per_cm3": 7.66, "volume_Å3_per_atom": 19.44, "magnetic_order": "none", "formation_energy_with_spin_orbit_eV_per_atom": -0.896, "band_gap_with_spin_orbit_eV": 0.0, "states_at_fermi_level_with_spin_orbit_per_eV_per_atom": 0.72, "dimensions_of_bonding": 3, "is_polar": false, "nearest_neighbours_Å": {"Ir–Al": 2.5, "Pd–Al": 2.5, "La–Ir": 3.32}, "neighbours": {"La": "2 Ir at 3.32 Å, 6 Pd (2 at 3.32 and 4 at 3.33 Å) and 8 Al (4 at 3.33 and 4 at 3.41 Å)", "Ir": "4 Al at 2.50 Å, 4 Pd at 3.08 Å and 4 La at 3.32 Å [distorted cuboctahedron]", "Pd1": "4 Al at 2.50 Å, 4 Ir at 3.08 Å and 4 La at 3.32 Å [distorted cuboctahedron]", "Pd2": "5 Al (1 at 2.55 and 4 at 2.56 Å) and 4 La at 3.33 Å", "Al1 and Al2": "4 Pd at 2.56 Å, 4 Al at 3.08 Å and 4 La at 3.41 Å", "Al3": "2 Ir at 2.50 Å, 3 Pd (2 at 2.50 and 1 at 2.55 Å) and 4 La at 3.33 Å"}, "lowest_mixture_of_other_formulas": [{"formula": "La3Pd4Al4", "space_group": "Immm", "share_of_atoms": 0.629, "formation_energy_eV_per_atom": -0.875, "structure_is_from": "Alexandria"}, {"formula": "IrAl", "space_group": "Pm-3m", "share_of_atoms": 0.2, "formation_energy_eV_per_atom": -1.037, "structure_is_from": "the Materials Project"}, {"formula": "LaPd2Al3", "space_group": "P6/mmm", "share_of_atoms": 0.086, "formation_energy_eV_per_atom": -0.877, "structure_is_from": "the Materials Project"}, {"formula": "LaPd3Al2", "space_group": "Pnma", "share_of_atoms": 0.086, "formation_energy_eV_per_atom": -0.915, "structure_is_from": "OQMD"}], "energy_above_that_mixture_meV_per_atom": 11}, "notes_on_the_results": {"notes": ["The formation energy is relative to double hcp La, fcc Ir, fcc Pd (ferromagnetic in r²SCAN, unlike the real metal; the moments lower that metal by about 10 meV per Pd atom) and fcc Al.", "The relaxed crystal is itself among the listed phases, one from Alexandria.", "No lower state came from starting with parallel spins. The first, coarse run had moments, which died in the relaxation."]}, "run_times": {"relaxation_and_ground_state": ["The learned potential PET-MAD, first guess at the structure, which DFT may not use (10 atoms): 10 s on 4 vCPUs (Intel Xeon).", "r²SCAN single point, 5 runs (10 atoms): from 13 s (192 k-points, light settings) to 33 s (64 k-points, spin-polarised) on 4 vCPUs (AMD EPYC), summing to 2.1 min.", "r²SCAN relaxation, 3 runs (10 atoms, 5 steps): from 18 s to 21 s (both of those: 196 k-points, spin-polarised) on 16 vCPUs (AMD EPYC), summing to 57 s.", "r²SCAN single point with band energies (10 atoms, 256 k-points, bands at 115 k-points): 10 s on 16 vCPUs (AMD EPYC).", "r²SCAN single point with density of states (10 atoms, 147 k-points, 1,176-point k-mesh for the density of states): 15 s on 16 vCPUs (AMD EPYC).", "r²SCAN+SOC single point with density of states (10 atoms, 147 k-points, 1,176-point k-mesh for the density of states): 42 s on 16 vCPUs (AMD EPYC).", "Together these used 42 vCPU-minutes."]}}